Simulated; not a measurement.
{"formula": "TiNi", "space_group": "Cmcm", "property": "surface energy and work function", "of": {"face": "(0 1 0)", "termination": "Ti, with Ni at 0.53 Å beneath it as cut"}, "method": {"name": "r²SCAN on a slab", "program": "dft", "known_error": "In our r²SCAN tests, work functions were 0.2 eV too low on average and up to 0.7 (37 faces of 16 crystals), and five elements' mean surface energies within 21% of measurement; compounds' are untested."}, "notes": ["The slab has no spin, so any moment that Ni would take up at the face is left out.", "The surface stress is rough: in our test on one face of a metal, it went from 0.8 to 1.9 N/m with the mesh and the thickness.", "The cut breaks 34.7 Ti–Ti (3.18 Å) and 17.3 Ti–Ni (2.55 Å) bonds per nm², for the two new faces together.", "The slab is bare and stoichiometric. A learned potential (PET-OMat) chose its cut and starting positions, from which r²SCAN relaxed it. A reconstruction may have been missed, and no other thickness was tried."], "values": {"surface_energy_J_per_m2": 1.87, "work_function_eV": 3.99, "tensile_surface_stress_averaged_over_directions_N_per_m": 1.5, "outer_atoms_move_out_from_slab_middle_A": {"Ti": -0.08}}, "structure": {"cell": {"a": 2.903, "b": 9.371, "c": 3.976}, "sites": [["Ti", "4c", 0, 0.1422, 0.25], ["Ni", "4c", 0, 0.4147, 0.25]], "relaxed_in": "r²SCAN", "starting_structure": "a measured one from the Crystallography Open Database", "slab": {"atoms": 12, "thickness_A": 14.1, "surface_cell": {"a": 2.9, "b": 3.98, "gamma": 90.0}}}, "ground_state": {"method": "r²SCAN", "program": "dft", "energy_above_hull_meV_per_atom": 0, "magnetic_order": "none"}, "notes_on_the_results": {"notes": ["The remaining notes are on the crystal's structure and ground state.", "The crystal's relaxation began in space group P2_1/m with 4 atoms in the primitive cell, and ended within 0.03 Å of the higher symmetry of space group Cmcm."]}, "run_times": {"this_property": ["The learned potential PET-OMat, first guess at the structure, which DFT may not use (4 atoms): 13 s on 4 vCPUs (AMD EPYC).", "The learned potential PET-OMat, screening and relaxations of candidate slabs, 3 runs (at most 112 atoms): from 21 s (1 face) to 80 s (13 faces) on 16 vCPUs, summing to 2.2 min.", "r²SCAN relaxation in a fixed cell, 3 runs (cell with vacuum, 4 steps): from 48 s (12 atoms, 130 k-points) to 2.5 min (20 atoms, 78 k-points) on 16 vCPUs, summing to 5.5 min.", "r²SCAN single point, 6 runs: from 17 s (4 atoms, 3,876 k-points) to 86 s (20 atoms, 171 k-points, cell with vacuum) on 16 vCPUs, summing to 3.7 min.", "Together these used 3.1 vCPU-hours.", "These runs were for 3 cuts of its faces together."]}}